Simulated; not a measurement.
{"formula": "MgGeO3", "space_group": "Pbca", "property": "refractive index and optical absorption", "method": {"name": "r²SCAN by independent particles, moved to HSE06's gap, without excitons, local fields, phonons or spin–orbit coupling", "program": "dft", "known_error": "In our tests on 54 crystals with direct gaps over 1.2 eV, it missed the refractive index measured below the gap by 3% on average, while Abbe numbers were about a quarter too high, and absorption near the edge was often only half the measured."}, "notes": ["The remaining notes are on the crystal's structure and ground state.", "A real form can lie above another if it is made at high pressure or temperature. DFT can also misrank two forms, as r²SCAN puts rutile above anatase, and hcp Co above bcc.", "The gap in r²SCAN is typically 20 to 30% too narrow, by our tests."], "caution": "The crystal's structure or ground state is in some doubt; see the notes after the results.", "structure": {"cell": {"a": 5.344, "b": 18.852, "c": 8.947}, "sites": [["Mg", "8c", 0.1506, 0.1233, 0.1569], ["Mg", "8c", 0.1583, 0.1222, 0.5115], ["Ge", "8c", 0.0406, 0.7293, 0.6547], ["Ge", "8c", 0.1939, 0.0278, 0.8398], ["O", "8c", 0.0195, 0.6791, 0.1596], ["O", "8c", 0.0335, 0.6871, 0.4853], ["O", "8c", 0.1283, 0.5557, 0.678], ["O", "8c", 0.1616, 0.1931, 0.7085], ["O", "8c", 0.1696, 0.5696, 0.988], ["O", "8c", 0.184, 0.5647, 0.3379]], "relaxed_in": "r²SCAN", "starting_structure": "a calculated one from the Materials Project"}, "values": {"refractive_index_at_long_wavelengths": 1.72, "electronic_permittivity": 2.97, "refractive_index_at_589_nm": 1.74, "refractive_index_at_589_nm_by_polarisation": {"along a": 1.73, "along b": 1.75, "along c": 1.74}, "birefringence_at_long_wavelengths": 0.021, "birefringence_at_589_nm": 0.022, "abbe_number": 52, "onset_of_direct_absorption_at_1_per_μm_eV": 5.2, "onset_above_band_gap_eV": 0.21, "onset_of_direct_absorption_at_10_per_μm_eV": 6.09, "direct_absorption_at_589_nm_per_μm": 0, "efficiency_of_an_ideal_solar_cell_0.5_μm_thick_by_direct_absorption_percent": 0.0}, "measured": ["Measured on MgGeO3 (phase not stated): refractive index 1.759 (at 589 nm, greatest principal value).", "Measured on MgGeO3 (phase not stated): refractive index 1.755 (at 589 nm, middle principal value).", "Measured on MgGeO3 (phase not stated): refractive index 1.741 (at 589 nm, least principal value)."], "ground_state": {"method": "r²SCAN", "program": "dft", "energy_above_hull_meV_per_atom": 6, "magnetic_order": "none"}, "notes_on_the_results": {"notes": ["Every transition is moved up by 1.15 eV, which makes the least direct gap 4.99 eV, as in HSE06. That is also its band gap.", "The transition across r²SCAN's least direct gap, at Γ, is weak: its Kane energy 2|p|²/m is 0.07 eV, as a mean over polarisations (0.00 along a, 0.00 along b and 0.20 along c). That is summed over the 2 transitions within about 0.03 eV of the lowest. The first transition at that point whose mean Kane energy is 1 eV or more lies 0.43 eV higher.", "Some polarisation reaches 1 per μm at 5.10 eV, and at 5.42 eV all of them do, a spread of 0.32 eV. By axis, it is first reached at 5.10 eV along a, 5.17 eV along b and 5.42 eV along c.", "The onsets share the error of HSE06's gap. In our tests on crystals other than halides to which it gave 4 to 6 eV, HSE06 missed 14 measured band gaps by 0.4 eV on average, nearly always too narrow, and 28 edges of absorption by as much, either way.", "The remaining notes are on the crystal's structure and ground state.", "The crystal lies 6 meV per atom above another structure of this formula, a measured one (COD 9000963) in space group C2/c."]}, "run_times": {"this_property": ["HSE06 single point with band energies (80 atoms, 8 k-points, bands at 4 k-points): 89 s on 32 vCPUs (AMD EPYC).", "r²SCAN single point with independent-particle optics, 2 runs (80 atoms, 24 k-points): 63 s (1 k-point for the optics, 126 empty bands) and 26 min (207 empty bands) on 16 vCPUs (AMD EPYC).", "Together these used 8.1 vCPU-hours."]}}